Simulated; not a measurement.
{"formula": "SrBi2O6", "space_group": "P-31m", "property": "relaxed structure and ground state", "method": {"name": "r²SCAN+D4", "program": "dft", "in_general": "The crystal is relaxed with density functional theory in a plane-wave PAW code, using r²SCAN+D4, with spin. That is r²SCAN, a meta-GGA functional, with the D4 correction for dispersion forces. DFT starts from a learned potential's guess (PET-MAD or PET-OMat) where that lies near the starting structure, and from the starting structure too where the guess goes far. A few collinear magnetic orders are tried wherever a moment survives, and the relaxation keeps the starting symmetry unless such an order lowers it. All this is at 0 K, for perfectly ordered crystals, without zero-point energy, spin–orbit coupling or a Hubbard U. D4 adds an attraction between pairs of atoms, whose strength goes by their elements, their numbers of neighbours and their estimated charges, and a term for triples. For many elements the pairs' strength can change abruptly with the number of neighbours, which put steps of up to 40 meV per atom in the energies of their measured crystals as we scaled the cells. Such steps turned up with Be, Na, Mg, K, Ca, Cr, Mn, Fe, Co, Ni, Rb, Sr, Tc, Ru, Pd, In, Sn, Cs, Ba, Eu, Re, Os, Tl and Pb, though seldom with some of them. Smaller ones, of up to about 7 meV per atom, also turned up with some of the other elements, most often Mo and W."}, "notes": ["The dispersion term of r²SCAN+D4 can change abruptly with an atom's number of neighbours. As we scaled measured crystals' cells, this put steps of up to 14 meV per atom in the energies of some with Sr. We didn't check this crystal or its elements' references for such a step. One could make its cell and energy wrong."], "values": {"volume_Å3_per_atom": 15.85, "density_g_per_cm3": 7.0, "formation_energy_eV_per_atom": -1.539, "band_gap_eV": 1.8, "least_direct_gap_eV": 2.04, "magnetic_order": "none"}, "structure": {"cell": {"a": 5.563, "c": 5.322}, "sites": [["Sr", "1a", 0, 0, 0], ["Bi", "2d", "1/3", "2/3", 0.5], ["O", "6k", 0.3705, 0, 0.2815]], "relaxed_in": "r²SCAN+D4", "starting_structure": "a measured one from the Crystallography Open Database", "before_relaxation": {"space_group": "P-31m", "cell": {"a": 5.541, "c": 5.34}, "sites": [["Sr", "1a", 0, 0, 0], ["Bi", "2d", "1/3", "2/3", 0.5], ["O", "6k", 0.3722, 0, 0.2764]]}}, "measured": ["Measured at an unlisted temperature: a = 5.541 Å and c = 5.340 Å (Kumada et al., Journal of Asian Ceramic Societies 2, 150, 2014; COD 1544910). The relaxed volume is 0.5% larger. In the measured cell, the relaxed fractional coordinates put every atom within 0.03 Å of its measured place."], "notes_on_the_results": {"notes": ["Relaxed SrBi₂O₆: space group P-31m, 9 atoms in the primitive cell, 15.85 Å³ per atom, 7.00 g/cm³", "Neighbours: Sr has 6 O at 2.55 Å [SrO₆ octahedron]. Bi has 6 O at 2.11 Å [BiO₆ octahedron, angles 81 to 95°]. O has 2 Bi at 2.11 Å (99° apart) and 1 Sr at 2.55 Å. The shortest Bi–Bi distance is 3.21 Å.", "Formation energy: −1.539 eV per atom, from fcc Sr (space group Fm-3m, ferromagnetic in r²SCAN+D4, unlike the real metal; the moments lower it by about 8 meV per atom), rhombohedral Bi (space group R-3m) and O₂ molecules.", "Magnetism: no moments survive from a start with parallel spins.", "Band gap (r²SCAN+D4): 1.80 eV, indirect, from a point near k = (0.33, 0.33, 0.24) to Γ. The least direct gap is 2.04 eV, at Γ. Here k is in the reciprocal axes of the conventional cell."]}, "run_times": {"this_calculation": ["r²SCAN+D4 single point, 2 runs (9 atoms): 5 s (80 k-points, spin-polarised) and 7 s (7×7×7 k-mesh) on 4 vCPUs (AMD EPYC).", "r²SCAN+D4 relaxation (9 atoms, 80 k-points, 6 steps): 7 s on 4 vCPUs (AMD EPYC).", "r²SCAN+D4 single point with band energies, 3 runs (9 atoms, 80 k-points): from 4 s (bands at 15 k-points) to 6 s (bands at 66 k-points) on 4 vCPUs (AMD EPYC), summing to 14 s.", "Together these used 2.2 vCPU-minutes."]}}